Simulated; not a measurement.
{"step": "AlI3* + CuI* → AlI4* + Cu*", "face": "θ-CuAl₂(001)", "about": "Part of a network of reactions for the thermal atomic layer deposition of CuAl2 on itself. The slab was cut from the crystal at rev-vdW-DF2's lattice (a = 6.044, c = 4.870 Å), and is 7.1 Å thick, with its lowest 55% of atoms held and Al outermost. In rev-vdW-DF2 it had the lowest surface energy of 29 endings of 9 low-index faces that aren't polar, each in its smallest cell, at chemical potentials midway between those of the film's equilibria with its two neighbouring solids. In rev-vdW-DF2's tests of this slab with Cl, CO and an adatom, a finer k-mesh than the energies' moved an energy of adsorption by up to 0.07 eV (5.8%), a wider cell (where the site was the same) by 0.02 eV (1.8%), and more held layers by 0.10 eV (8.0%), where the percentages are of those energies' mean size. The film is taken to be this form of the crystal, though it may grow in another, or be amorphous.", "method": "Plane-wave PAW DFT in our DFT code. rev-vdW-DF2 made the structures and vibrations, from starts that learned potentials proposed, and r²SCAN+rVV10, optB88-vdW and RPBE are single points on those structures. optB88-vdW is close kin to rev-vdW-DF2, so their agreement shows little, and RPBE has no dispersion, so it binds large fragments too weakly. A star marks what is adsorbed. Each fragment is alone in its cell on a clean face, where a film that grows is crowded and rough. Energies are electronic, with no zero-point energy unless they say so. The slab is Al64Cu24, with its lowest 48 atoms held, in a cell of 1.46 nm² by 25 Å, with a dipole correction. Its k-mesh is 3×3 for structures and 3×3 for energies, which are extrapolated from a Gaussian smearing of 0.2 eV. Each energy had a search for lower electronic states. rev-vdW-DF2's also tested for a magnet, and the other methods have spin only where it found one. Wavenumbers are with the slab held still, so by the reduced mass the stretch of a bond to one of its atoms is too low, by up to about half where that atom is much the lighter. Reactants and products are each at their lowest found, and apart, from runs that aren't among those timed here. For a metal complex that any cycle doses, a whole silane, H2, O2, O3 and N2O, that is only among the forms in which it lands from the gas. Atoms count as bonded within 1.22 times the sum of their covalent radii plus 0.1 Å, and hollows of different stacking aren't told apart.", "search": "The learned potential PET-MAD began 18 scans and 40 guesses with the bonds half made, and refined the lowest, which it also tried at 24 other places. Another learned potential climbed from 32 copies of the lowest tops. DFT tried 1 of the lowest paths, and a lower one may exist. Moves between sites and conformers are taken to be faster than the step. One calculator jumped between all these structures, which is the likely cause of any warning on its trajectory's energy.", "known_errors": ["Against 15 barriers of small molecules on Ru, Rh, Ir and NiAl, derived from measurements (three are those of functionals that match molecular beams, one of them RPBE), the mean absolute error was 0.41 eV (46% of the mean size) in rev-vdW-DF2, 0.50 (55%) in r²SCAN+rVV10, 0.35 (39%) in optB88-vdW and 0.16 (18%) in RPBE. On average rev-vdW-DF2 put the 7 from the gas 0.56 eV (77%) too low, the 5 splittings on the surface 0.29 eV (31%) too low and the 3 recombinations 0.28 eV (22%) too high. In rev-vdW-DF2, 29 differences between them of over 0.2 eV (0.87 on average) were 58% off, and 86% had the right sign. So rev-vdW-DF2 missed our pass mark (0.2 eV and 25%, with differences under 50% off and 85% right in sign). RPBE met it. Trends between faces are barely tested. No measured case had a halogen, a precursor or a large ligand, or was on Mo or a silicide.", "In all 26 whole reactions that were checked against tabulated enthalpies (of metal halides, carbonyls and RuO₄), all four methods put the way from the gaseous precursor to the film too far uphill, by a mean 1.6 to 1.9 eV a molecule (47% to 57% of the mean size). Their spread doesn't show this error, and how it's shared among the steps is unknown.", "A random 162 steps were searched again on PET-MAD alone, about three times as hard and from another seed. In rev-vdW-DF2 its top was over 0.1 eV lower (about 14% of a typical barrier) in 24, and that much higher in 11. Only 10 of the lower ones were converged saddles that lead to the products, and those were at most 0.5 eV lower.", "As a test of the program alone, VASP made r²SCAN+rVV10 single points on the same structures for 1099 steps of smaller fragments without spin. Its barriers differed from our DFT code's by a mean 0.004 eV (0.6% of their mean size), and by at most 0.03."], "outcome": "The top is a saddle that was converged on DFT's forces, with a negative curvature along its mode. DFT relaxations from its two sides gave the structures before and after it. Those could stop at 0.05 eV/Å, so either may be a shelf and no true minimum.", "top_above_the_reactants_eV": {"r²SCAN+rVV10": 1.17, "optB88-vdW": 0.93, "RPBE": 1.1}, "reaction_energy_eV": {"rev-vdW-DF2": 0.25, "r²SCAN+rVV10": 0.33, "optB88-vdW": 0.22, "RPBE": 0.65, "range": "0.43 eV, 119% of their mean size (0.11 eV without RPBE)", "signs": "agree"}, "rates": {"about": "By transition-state theory, at kT/h over the highest in free energy of the top and the two sides, with no tunnelling, diffusion or count of equivalent paths. Where two fragments meet, a constant is per site, and is to be multiplied by both coverages. The adsorbate's atoms vibrate harmonically on a rigid slab, with imaginary modes and those under 50 cm⁻¹ raised to that, which understates the entropy of what is loosely bound.", "°C": [200, 300, 400], "forward": {"rev-vdW-DF2_zero_point_change_to_the_top_eV": -0.02, "rev-vdW-DF2_prefactor_over_the_top_at_300_°C_per_s": "3.5e+12", "log10_rate_constant_per_s": {"rev-vdW-DF2": [2.9, 4.6, 5.8], "r²SCAN+rVV10": [0.2, 2.4, 3.9], "optB88-vdW": [2.7, 4.5, 5.7], "RPBE": [0.9, 3.0, 4.4], "range": [2.7, 2.2, 1.9], "range_without_RPBE": [2.7, 2.2, 1.9]}}, "backward": {"rev-vdW-DF2_zero_point_change_to_the_top_eV": 0.0, "rev-vdW-DF2_prefactor_over_the_top_at_300_°C_per_s": "1.8e+12", "log10_rate_constant_per_s": {"rev-vdW-DF2": [5.1, 6.3, 7.2], "r²SCAN+rVV10": [3.3, 4.9, 6.0], "optB88-vdW": [4.6, 6.0, 6.9], "RPBE": [7.4, 8.3, 8.9], "range": [4.1, 3.4, 2.9], "range_without_RPBE": [1.8, 1.4, 1.2]}}}, "in_rev-vdW-DF2": {"apart": {"AlI3*": "Al to 1 Al; I to 1 Al (×2)", "CuI*": "Cu to 4 Al and 1 Cu; I to 1 Al", "AlI4*": "Al to 1 Al; I to 1 Al (×4)", "Cu*": "Cu to 4 Al and 2 Cu"}, "along_the_path": {"before": {"eV_against_the_top_on_the_structures_mesh": -0.84, "parting_Cu5–I6_Å": 2.51, "forming_Al1–I6_Å": 5.21, "bonded": "Al to 1 Al; I to 1 Al (×3); Cu to 4 Al and 1 Cu"}, "top": {"eV_against_the_top_on_the_structures_mesh": 0.0, "parting_Cu5–I6_Å": 4.06, "forming_Al1–I6_Å": 3.1, "bonded": "Al to 1 Al; I to 2 Al; I to 1 Al (×2); Cu to 4 Al and 1 Cu"}, "after": {"eV_against_the_top_on_the_structures_mesh": -0.03, "parting_Cu5–I6_Å": 4.15, "forming_Al1–I6_Å": 2.79, "bonded": "Al to 1 Al; I to 2 Al; I to 1 Al (×2); Cu to 4 Al and 1 Cu"}}, "at_the_top": {"bonds_to_the_slab_Å": {"Al1–Al(s)": [2.64], "I2–Al(s)": [2.82, 3.18], "I4–Al(s)": [2.77], "Cu5–Cu(s)": [2.37], "Cu5–Al(s)": [2.52, 2.55, 2.57, 2.57], "I6–Al(s)": [2.73]}, "own_bonds_Å": {"Al1–I2": 3.05, "Al1–I3": 2.53, "Al1–I4": 2.83, "Al1–I6": 3.1}, "bader_charge_e": -2.44, "bader_charges_e": {"Al1": 1.02, "I2": -0.65, "I3": -0.7, "I4": -0.69, "Cu5": -0.77, "I6": -0.66}, "work_function_eV": {"clean": 4.06, "with_it": 4.91}, "d_band_centre_of_the_bonded_atoms_when_clean_eV": -3.8, "largest_move_of_a_slab_atom_Å": 0.57, "wavenumbers_cm-1": "35i 19 25 27 31 50 57 62 74 82 87 95 98 108 112 165 211 349", "structure_Å": "Al1 0.00 0.00 2.78; I2 -1.69 2.54 2.64; I3 -0.73 -0.64 5.11; I4 2.10 1.89 2.96; Cu5 0.74 -5.34 1.27; I6 2.40 -1.95 2.76; Al(s) -1.03 -0.51 0.40; Al(s) -0.31 2.76 0.19; Al(s) -3.01 1.40 -0.02; Al(s) 2.76 1.71 0.27; Cu(s) 0.76 -5.33 -1.09; Al(s) -1.27 -6.43 0.20; Al(s) -0.17 -3.26 0.09; Al(s) 1.61 -7.44 0.12; Al(s) 2.83 -4.33 0.16; Al(s) 1.80 -1.35 0.17"}}, "notes": ["Past the top further bonds part, to give AlI3* + Cu* + I*, so the path doesn't end at the equation's products, and any backward rate follows only from detailed balance."], "doubts": ["Some of these results are doubtful; see the notes after them."], "notes_on_the_results": {"doubts": ["Cu* moves distant atoms of the slab by up to 0.63 Å, so its energy may include a change of the face itself."]}, "run_times": ["a search for a fragment's poses with the learned potential PET-MAD (92 atoms): 682 s on 16 vCPUs (AMD EPYC).", "a search for a step's saddles with the learned potential PET-MAD (94 atoms): 1,746 s on 16 vCPUs (AMD EPYC).", "rev-vdW-DF2 search for a saddle and its ends in our DFT code, with the learned potential PET-MAD choosing the steps, 2 runs (94 atoms): 888 to 1,147 s each on 16 vCPUs (AMD EPYC, Intel Xeon).", "rev-vdW-DF2 relaxation of a slab in our DFT code (88 atoms): 45 s on 16 vCPUs (AMD EPYC).", "rev-vdW-DF2 single point on a slab in our DFT code, with a search for lower electronic states, 3 runs (88 to 94 atoms): 29 to 296 s each on 16 vCPUs (AMD EPYC).", "r²SCAN+rVV10 single point on a slab in our DFT code, with a search for lower electronic states, 2 runs (88 to 94 atoms): 112 to 211 s each on 16 vCPUs (AMD EPYC).", "optB88-vdW single point on a slab in our DFT code, with a search for lower electronic states, 2 runs (88 to 94 atoms): 32 to 74 s each on 16 vCPUs (AMD EPYC).", "RPBE single point on a slab in our DFT code, with a search for lower electronic states, 2 runs (88 to 94 atoms): 34 to 90 s each on 16 vCPUs (AMD EPYC, Intel Xeon).", "searches for saddles and their ends with a learned potential, and not DFT (94 atoms): 15 s on one shared H100.", "rev-vdW-DF2 force constants of an adsorbate by finite differences in our DFT code (94 atoms): 998 s on 16 vCPUs (AMD EPYC)."]}